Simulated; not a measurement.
{"formula": "(NH4)2ReBr6", "space_group": "Fm-3m", "property": "orbital make-up of the electronic states", "method": {"name": "r²SCAN+rVV10, with Löwdin's projections of the states", "program": "our DFT code", "known_error": "In our tests on 61 crystals, our DFT code and VASP agreed within 0.05 eV on a centre and 1 point on a share nine times in ten, but another choice of orbitals often changes a share by 10 to 60% of itself, and typically moves a centre by 0.1 eV, or by 0.3 for an early metal's d and 0.7 for a metal's p."}, "notes": ["Our DFT code projects the states on free atoms' orbitals, made orthogonal by Löwdin's method, and our own script averages over energy, so counts and shares are approximate.", "A shell's centre is the mean energy of the middle 80% of its filled states, over all its element's atoms, and its marks are the means around their 10% and 90% points. Its count includes its share of the bonds, so a formally empty shell has one too.", "What a shell has below the lowest energy that is counted, as in the 2s bands of N, O and F, is left out, so its count can be short.", "Energies are from the valence-band top, and states are counted down to −12 eV. A shell may have gaps between its marks, so its centre is a mean and needn't be a level. Weight in a distant band can pull a mark far out, and the centre too.", "The shares of the highest filled and the lowest empty state are means over any states that are degenerate with them. Those within 0.3 eV can differ, since a flatter band nearby can outweigh that state.", "The rest of the states lies in shells that aren't named, such as most elements' outer s, or in no orbital, as between the atoms. Most metals' empty p shells aren't projected on, so their neighbours' counts and shares take in part of that weight.", "These states are calculated without spin–orbit coupling, which would split Br 4p and Re 5d.", "The remaining notes are on the crystal's structure and ground state.", "Without a U, the gap in r²SCAN+rVV10 of a compound with moments on an open d shell can be several times too narrow.", "The magnetic orders were compared without spin–orbit coupling, which is strong on Re, and can change which is lowest.", "r²SCAN+rVV10 can choose the wrong magnetic order, or give one to a crystal that really has none."], "caution": "The crystal's structure or ground state is in some doubt; see the notes after the results.", "structure": {"cell": {"a": 10.329}, "sites": [["N", "8c", 0.25, 0.25, 0.25], ["H", "32f", 0.3074, 0.3074, 0.3074], ["Re", "4a", 0, 0, 0], ["Br", "24e", 0.2434, 0, 0]], "relaxed_in": "r²SCAN+rVV10", "starting_structure": "a measured one from the Crystallography Open Database"}, "values": {"filled_shells": {"N 2p": {"electrons_per_atom": 4.2, "centre_eV": -9.02, "lower_mark_eV": -9.1, "upper_mark_eV": -9.0}, "H 1s": {"electrons_per_atom": 0.4, "centre_eV": -9.02, "lower_mark_eV": -9.1, "upper_mark_eV": -8.1}, "Re 5d": {"electrons_per_atom": 5.1, "centre_eV": -2.88, "lower_mark_eV": -4.3, "upper_mark_eV": -0.3}, "Br 4p": {"electrons_per_atom": 5.4, "centre_eV": -2.33, "lower_mark_eV": -4.2, "upper_mark_eV": -0.9}}, "shares_within_0.3_eV_of_the_valence_band_top_percent": {"Br 4p": 50, "Re 5d": 48, "the rest": 1}, "shares_within_0.3_eV_of_the_conduction_band_bottom_percent": {"Re 5d": 77, "Br 4p": 18, "H 1s": 1, "the rest": 3}, "shares_of_the_highest_filled_state_percent": {"Br 4p": 51, "Re 5d": 48, "the rest": 1}, "shares_of_the_lowest_empty_state_percent": {"Re 5d": 80, "Br 4p": 14, "H 1s": 2, "the rest": 4}}, "ground_state": {"method": "r²SCAN+rVV10", "program": "our DFT code", "energy_above_hull_meV_per_atom": 0, "magnetic_order": "antiferromagnetic"}, "notes_on_the_results": {"notes": ["The remaining notes are on the crystal's structure and ground state.", "In its magnetic order, a distortion strains the crystal by up to 0.2%, which is averaged out in the structure that is given."]}, "run_times": {"this_property": ["Our DFT code, r²SCAN+rVV10 single point with density of states (34 atoms, 48 k-points, 384-point k-mesh for the density of states, spin-polarised): 42 s on 16 vCPUs (AMD EPYC)."]}}